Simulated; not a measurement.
{"formula": "Bi10Mo3O24", "space_group": "C2", "property": "point defect", "of": {"defect": "Nb on Mo's site", "site": ["Mo", "4c", 0.1265, 0.9575, 0.9251]}, "method": {"name": "r²SCAN supercell at one k-point, searched from several starting structures in PBEsol, relaxed in VASP, given its energies by single points in our DFT code, corrected for its size, and set against HSE06's band edges", "program": "VASP 6.6.1 for the supercells' structures, with our DFT code for their energies, our DFT code for the band edges and the permittivity, and pydefect 0.10.1 for the correction", "known_error": "Twenty-four acceptors' levels were 0.26 eV from measured ones on average, and mostly too deep, and localised holes were up to 0.8 eV too deep; formation energies were 0.5 eV off for Schottky and Frenkel pairs, nearly all in halides, and a like calculation of neutral oxygen vacancies was 0.8 eV off. All those tests but the oxygen vacancies' had VASP's energies for the supercells, and not our DFT code's. The cells weren't relaxed again in our DFT code, which would usually change the energies only slightly."}, "notes": ["Charges from +1 to −1 were calculated, in a supercell of 74 atoms whose images lie 10.4 Å apart. There, at one mean-value k-point, away from Γ, VASP relaxed eleven defect structures with PBEsol, and then, with r²SCAN, the best at each charge that the defect held. A relaxation stops, often at its first step in the second functional, once it is predicted to gain under 4 meV more in the first or 8 meV in the second, and that gain is counted. One that runs out of steps may have up to 50 meV left. The size correction (after Kumagai and Oba) uses a static permittivity of 24 to 39 by axis. Of two sites it is on the one that is lowest at a charge of −1, by 0.32 eV in PBEsol. Its other charges were started only there, and on another site its levels may differ.", "Where Nb has a partly filled d or f shell, its levels are less sure, since r²SCAN misplaces such a shell.", "The remaining notes are on the crystal's structure and ground state.", "With spin–orbit coupling a gap in r²SCAN is usually too narrow, so it needn't be nearer the real one than the gap without."], "caution": "Some of these results are doubtful; see the notes after them.", "structure": {"cell": {"a": 23.734, "b": 5.658, "c": 8.729, "beta": 95.89}, "sites": [["Bi", "4c", 0.0367, 0.0003, 0.324], ["Bi", "4c", 0.0759, 0.5, 0.5907], ["Bi", "4c", 0.1483, 0.4789, 0.2475], ["Bi", "4c", 0.1929, 0.9182, 0.5458], ["Bi", "4c", 0.2397, 0.4764, 0.8126], ["Mo", "2a", 0, 0.5169, 0], ["Mo", "4c", 0.1265, 0.9575, 0.9251], ["O", "2b", 0, 0.2047, 0.5], ["O", "2b", 0, 0.7186, 0.5], ["O", "4c", 0.0102, 0.3472, 0.8353], ["O", "4c", 0.06, 0.6987, 0.0512], ["O", "4c", 0.0757, 0.892, 0.7666], ["O", "4c", 0.1029, 0.2669, 0.405], ["O", "4c", 0.1086, 0.1364, 0.0813], ["O", "4c", 0.1084, 0.7557, 0.4247], ["O", "4c", 0.171, 0.7153, 0.9892], ["O", "4c", 0.1757, 0.1386, 0.8372], ["O", "4c", 0.1757, 0.5725, 0.6438], ["O", "4c", 0.222, 0.7493, 0.3478], ["O", "4c", 0.2231, 0.2642, 0.313]], "relaxed_in": "r²SCAN", "starting_structure": "a calculated one from the Materials Project"}, "values": {"host_band_gap_eV": 3.82, "stable_charges": [1, 0, -1], "transition_levels": [{"charges": "+1/0", "above_valence_band_eV": null, "below_conduction_band_eV": null}, {"charges": "0/-1", "above_valence_band_eV": 0.64, "below_conduction_band_eV": 3.18, "kind": "hole localised at the defect"}], "formation_energy_with_fermi_level_at_valence_band_top_eV": {"+1": null, "0": 1.51, "-1": 2.15}, "formation_energy_with_fermi_level_in_mid_gap_eV": 0.24, "growth_for_these_energies": {"favours_the_defect": "most", "chemical_potentials_from_elements_at_0_K_eV": {"Nb": -7.92, "Mo": -6.06}, "in_equilibrium_with": ["O₂ gas at 1000 K and 1 bar", "solid Bi₁₄MoO₂₄ from the Materials Project", "solid Bi₃NbO₇ (structure by analogy)"]}, "unpaired_electrons": {"+1": null, "0": 1, "-1": 0}}, "ground_state": {"method": "r²SCAN", "program": "our DFT code", "energy_above_hull_meV_per_atom": 0, "magnetic_order": "none"}, "notes_on_the_results": {"notes": ["Aligned by the mean electrostatic potential, HSE06's valence-band top lies 0.49 eV below r²SCAN's, and its conduction-band bottom 0.30 eV above r²SCAN's, whose gap is 3.03 eV with the supercell's settings. These values leave out spin–orbit coupling, which narrows the ground state's gap by 0.12 eV. Unless it is said below, a deep level stays put while those edges move, so its depth changes by that edge's shift.", "The formation energies and levels are from single points in our DFT code with r²SCAN, at the same k-point, on the structures that VASP relaxed: the perfect cell's and the defect's at charges of +1, 0 and −1, and also as the trapped hole distorts it. The elements' energies are our DFT code's too, as the chemical potentials are. The structures, the spins, the orbitals that decide which states count and the relaxation that follows a capture are VASP's. So are r²SCAN's own gap and band edges above, and the energy by which the perfect crystal traps a carrier, which therefore compares only roughly with the energies here.", "At the level (0/−1) the hole is localised on and around one Bi (one with 6 O neighbours). Its energy is taken from the orbital that it empties, in the distorted cell with that orbital filled, since r²SCAN would spread it out, and moves with the valence-band top from r²SCAN to HSE06. In our tests holes that spread this far over their neighbours came out 0.2 to 0.3 eV too deep in a cell of the usual size.", "At a charge of −1, it has 4 O at 1.89 Å, where Mo had 4 O at 1.78 Å. At a charge of +1, it has 5 O at 1.82 to 2.06 Å, where Mo had 4 O at 1.78 Å, and lies 0.3 Å off the site, and one O atom has moved 1.5 Å off its site, and two O have formed a bond of 1.49 Å. At a charge of 0 the defect has the localised hole. 25% of its orbital is on one Bi, with 52% in all on five O nearby. The Bi's 6 bonds to O, of 2.22 to 2.59 Å, shorten by between 0.04 and 0.20 Å.", "The following capture's numbers are only for information, and aren't settled, since the carrier is loosely trapped, and in GaN such a one's emission came out 0.8 eV too low. At a charge of 0 the defect can capture an electron from the conduction-band bottom, which frees 3.18 eV. The atoms then move, by 3.5 amu^½ Å in mass-weighted distance, and give 0.74 eV to phonons, so the emission peaks at 2.44 eV. Of that relaxation, 0.28 eV is the correction for the cell's size, mostly for the ions' polarisation beyond it. The motion and its forces are only those within the cell. By the forces that set off that motion, the phonons' mean energy is 60 meV, and so the Huang–Rhys factor is 12. That makes the band 0.50 eV wide at half its height in the cold, and 0.55 eV at 300 K. The two states' parabolas cross 2.0 eV up, which is the classical barrier to capture without light. Any error in HSE06's gap passes into these energies.", "By this method a hole also traps itself in the perfect crystal, by 0.48 eV, so no more than the rest of its depth binds it to the defect.", "O₂ is taken as no richer than at 1000 K and 1 bar, and all else is at 0 K. With the Fermi level less than 1.67 eV below the conduction-band bottom its energy is below zero, so it would form until it had pushed the Fermi level back.", "By this method, the last hole at a charge of +1 is bound hardly more deeply, if at all, than one that traps itself in the perfect crystal, which gains 0.48 eV with its self-interaction avoided. So it may belong or pass to the host, and that charge may not be stable. The charge 0 is stable by only 0.01 eV, which is within this method's error, so it may not be stable at all. This Nb has no valence electron left to give once the defect's charge is −1, so at +1 the further holes are on the host's atoms. Only the nearest neighbours are listed, so longer bonds may be left out. In such a compound of Bi and Mo, HSE06's gap may be too wide as well as too narrow, and the levels' depths err with it. The edges' error also passes into the formation energies of charged states, and of those with a shallow or localised carrier.", "With two or more holes, this defect may have a lower structure than the search found, since two O atoms can then bond, and not every pair was tried. So the values that this is likeliest to change aren't given, and the others are for the structures that were found.", "The remaining notes are on the crystal's structure and ground state.", "The ground state's band edges weren't searched for again with spin–orbit coupling, so its gap with that may be too wide.", "Without spin–orbit coupling, a wide gap in r²SCAN of an oxide of Bi is typically within about 10% of the measured edge of absorption."]}, "run_times": {"this_property": ["Our DFT code, r²SCAN single point (37 atoms, 25 k-points): 18 s on 16 vCPUs (AMD EPYC).", "Our DFT code, r²SCAN single point, 5 runs (74 atoms, 1 k-point): from 19 s to 67 s (charged cell) on 4 vCPUs (Intel Xeon), summing to 3.5 min.", "Our DFT code, HSE06 single point with band energies (37 atoms, 15 k-points, bands at 4 k-points): 6.4 min on 16 vCPUs (AMD EPYC).", "Our DFT code, r²SCAN single point with band energies (37 atoms, 36 k-points, bands at 4 k-points): 24 s on 16 vCPUs (AMD EPYC).", "Our DFT code, r²SCAN single point with band energies (37 atoms, 36 k-points, bands at 12 k-points): 3.1 min on 4 vCPUs (Intel Xeon).", "Our DFT code, r²SCAN DFPT Γ-point phonons, permittivity and Born charges with their ground state (37 atoms, 25 k-points, further k-points of its own for the field's response): 4.8 min on 16 vCPUs (AMD EPYC).", "Our DFT code, r²SCAN DFPT Γ-point phonons with their ground state (37 atoms, 80 k-points): 26 min on 16 vCPUs (AMD EPYC).", "pydefect, finite-size charge corrections, 19 runs: 2 to 5 s each on 4 vCPUs (AMD EPYC), summing to 49 s.", "Its runs, timed or not, include those on the perfect crystal, and any on an element, but not those behind its hull of competing phases."]}}